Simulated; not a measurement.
{"series": "Crystals of M(C15H23Si2)(cod) (C15H23Si2 is C[Si](C)(C)c1cc([Si](C)(C)C)[c-]2ccccc12; cod is C1CC=CCCC=C1)", "what_changes": "the metal M, or the crystal's form", "about": "These values are gathered from the members' own records, and the series may have further members that aren't given here. A pair of members is compared in the methods that have both. The methods disagree on it if two put it in opposite orders, each by more than any stated margin, and it's otherwise too close to tell if one is within that margin. Signs are counted likewise. A percentage is null where the mean size is within the margin. Agreement between methods doesn't show that they're right.", "quantities": [{"quantity": "the static energy of sublimation, in kJ/mol", "methods_and_checks": ["Plane-wave PAW DFT in VASP 6.6.1, at 520 eV, without spin–orbit coupling. rev-vdW-DF2 relaxed the crystal, with its cell and in its starting symmetry unless a mode at Γ proved clearly unstable, and the free molecule. r²SCAN-D4, r²SCAN+rVV10 and, in all but the dearest crystals, PBE0-D4 are single points on those structures. The compound is taken to stay this crystal and to evaporate whole: melting, other crystal forms, the loss of a ligand and decomposition weren't calculated, so a value doesn't show that it can be sublimed. In a check against measurements, rev-vdW-DF2 met our marks for enthalpies and temperatures, but missed our mark for changes between like compounds. They're mostly halides, carbonyls, cyclopentadienyls and β-diketonates, with no amide or alkoxide. Some vibrations, single points and gases' shapes were redone after its first scores. On 69 measured crystals the enthalpy's mean error was 13% in rev-vdW-DF2, 13% in r²SCAN-D4, 19% in r²SCAN+rVV10 and 11% in PBE0-D4, with biases of +8%, +3%, +17% and +3%. Part of that is the measurements', as two of one compound differ by 13% on average, in the 39 that have several. In rev-vdW-DF2 the change between 92 like pairs was off by 14 kJ/mol (81% of its mean size), with the right sign in 40 of the 53 changes of 10 kJ/mol or more. On 29, the kelvins at which a measured pressure is reached were off by 8%, 12%, 8% and 12%, in that order of methods, and the pressures by a mean 1.0, 1.6, 1.0 and 1.7 powers of ten. For the 16 metal-organics, hypothetical packings included, log10 of the calculated pressure over the measured one averaged +1.2, +1.9, +0.1 and +2.4, and 9 M(acac)3's entropies of sublimation were 12 to 20% too high, which r²SCAN+rVV10's high enthalpies offset. Hypothetical packings were off by 24% in 25 enthalpies and 15% in 6 temperatures, in rev-vdW-DF2. The worst temperature, ZrBr4's, was off by -44%."], "members": [{"member": "Co(C15H23Si2)(cod) in P2_1/c, COD 4064487", "rev-vdW-DF2": 137.8, "r²SCAN-D4": 121.6, "r²SCAN+rVV10": 140.8, "PBE0-D4": 118.9}, {"member": "Rh(C15H23Si2)(cod) in P2_1/c, hypothetical, packed as its analogue in COD 4064487", "rev-vdW-DF2": 128.2, "r²SCAN-D4": 112.9, "r²SCAN+rVV10": 131.2, "PBE0-D4": 111.9}, {"member": "Ir(C15H23Si2)(cod) in P2_1/c, hypothetical, packed as its analogue in COD 4064487", "rev-vdW-DF2": 138.4, "r²SCAN-D4": 123.5, "r²SCAN+rVV10": 141.7, "PBE0-D4": 121.1}], "agreement": {"margin": 2.0, "all methods": {"on_each_member's_sign": {"agree": 3, "disagree": 0}, "on_each_pair's_order": {"agree": 2, "disagree": 0, "too_close_to_tell": 1}}, "r²SCAN-D4 against rev-vdW-DF2": {"on_each_member's_sign": {"agree": 3, "disagree": 0}, "on_each_pair's_order": {"agree": 2, "disagree": 0, "too_close_to_tell": 1}, "mean_difference": -15.5, "mean_absolute_difference_as_percent_of_the_mean_size": 11.5, "mean_absolute_difference_in_changes_between_members_as_percent_of_their_mean_size": 12.7}, "r²SCAN+rVV10 against rev-vdW-DF2": {"on_each_member's_sign": {"agree": 3, "disagree": 0}, "on_each_pair's_order": {"agree": 2, "disagree": 0, "too_close_to_tell": 1}, "mean_difference": 3.1, "mean_absolute_difference_as_percent_of_the_mean_size": 2.3, "mean_absolute_difference_in_changes_between_members_as_percent_of_their_mean_size": 2.9}, "PBE0-D4 against rev-vdW-DF2": {"on_each_member's_sign": {"agree": 3, "disagree": 0}, "on_each_pair's_order": {"agree": 2, "disagree": 0, "too_close_to_tell": 1}, "mean_difference": -17.5, "mean_absolute_difference_as_percent_of_the_mean_size": 13.0, "mean_absolute_difference_in_changes_between_members_as_percent_of_their_mean_size": 25.5}}}]}